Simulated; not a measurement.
{"formula": "Sr13Mn8O30", "space_group": "P-1", "property": "Bader charges", "method": {"name": "r²SCAN+U (U = 1.7 eV on Mn), with Bader's analysis of the density", "program": "our DFT code", "known_error": "In our tests on over 100 crystals, our DFT code's and VASP's mean charges of an element differed by 0.01 e in the median, and by about 0.3 e at most, in perchlorates, where our DFT code's match a calculation with all the electrons."}, "notes": ["Sites are numbered by element in the order of the structure's list, and are given only where an element's atoms differ by 0.05 e or more.", "A Bader charge is not an oxidation state: in a salt it's usually smaller, and in an alloy it also counts how the atoms share the space.", "Our own script averages the atoms' charges, and gives any maximum of the density on a bond between two like atoms of a non-metal or metalloid to those atoms.", "The remaining notes are on the crystal's structure and ground state.", "In our tests on oxides, the gap in r²SCAN with a U missed measured ones by 0.5 eV on average, and was about as often too wide as too narrow.", "r²SCAN+U can choose the wrong magnetic order, or give one to a crystal that really has none."], "structure": {"cell": {"a": 6.784, "b": 9.658, "c": 10.506, "alpha": 90.77, "beta": 91.83, "gamma": 90.82}, "sites": [["Sr", "1a", 0, 0, 0], ["Sr", "2i", 0.1443, 0.8481, 0.304], ["Sr", "2i", 0.1448, 0.6446, 0.7863], ["Sr", "2i", 0.3277, 0.504, 0.1832], ["Sr", "2i", 0.3302, 0.9977, 0.6781], ["Sr", "2i", 0.5014, 0.3167, 0.4699], ["Sr", "2i", 0.4998, 0.1883, 0.9693], ["Mn", "2i", 0.0858, 0.3323, 0.9278], ["Mn", "2i", 0.0852, 0.1664, 0.4252], ["Mn", "2i", 0.2797, 0.1671, 0.2196], ["Mn", "2i", 0.2828, 0.3306, 0.7213], ["O", "1b", 0, 0, 0.5], ["O", "1c", 0, 0.5, 0], ["O", "2i", 0.0102, 0.0985, 0.2541], ["O", "2i", 0.0153, 0.3931, 0.762], ["O", "2i", 0.1641, 0.7283, 0.0388], ["O", "2i", 0.1715, 0.7869, 0.5462], ["O", "2i", 0.174, 0.1719, 0.8425], ["O", "2i", 0.1869, 0.3163, 0.336], ["O", "2i", 0.1886, 0.2763, 0.086], ["O", "2i", 0.1923, 0.2212, 0.5836], ["O", "2i", 0.3354, 0.0807, 0.382], ["O", "2i", 0.339, 0.4147, 0.8874], ["O", "2i", 0.3357, 0.014, 0.1201], ["O", "2i", 0.3732, 0.4819, 0.6411], ["O", "2i", 0.4682, 0.7603, 0.7867], ["O", "2i", 0.4732, 0.7522, 0.2822]], "relaxed_in": "r²SCAN+U (U = 1.7 eV on Mn)", "starting_structure": "a calculated one from the Materials Project"}, "values": {"mean_charges_e": {"Sr": 1.62, "Mn": 1.96, "O": -1.22}, "charges_of_unlike_sites_e": {"Sr1": 1.64, "Sr2": 1.62, "Sr3": 1.63, "Sr4": 1.64, "Sr5": 1.63, "Sr6": 1.6, "Sr7": 1.59, "O1": -1.01, "O2": -1.0, "O3": -1.26, "O4": -1.21, "O5": -1.17, "O6": -1.14, "O7": -1.28, "O8": -1.2, "O9": -1.25, "O10": -1.22, "O11": -1.24, "O12": -1.23, "O13": -1.31, "O14": -1.25, "O15": -1.3, "O16": -1.3}, "mean_basin_volumes_Å3": {"Sr": 16.4, "Mn": 6.6, "O": 13.8}}, "ground_state": {"method": "r²SCAN+U", "program": "our DFT code", "energy_above_hull_meV_per_atom": 47, "magnetic_order": "ferrimagnetic"}, "notes_on_the_results": {"notes": ["The remaining notes are on the crystal's structure and ground state.", "Its opposed Mn moments are equal, as in an antiferromagnet, and it counts as ferrimagnetic only because no symmetry relates their sites."]}, "run_times": {"this_property": ["Our DFT code, r²SCAN+U single point with Bader charges (51 atoms, 144 k-points, spin-polarised): 4.8 min on 32 vCPUs (Intel Xeon)."]}}